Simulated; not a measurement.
{"formula": "LaSBr", "space_group": "P2_1/c", "property": "orbital make-up of the electronic states", "method": {"name": "r²SCAN+rVV10, with Löwdin's projections of the states", "program": "our DFT code", "known_error": "In our tests on 61 crystals, our DFT code and VASP agreed within 0.05 eV on a centre and 1 point on a share nine times in ten, but another choice of orbitals often changes a share by 10 to 60% of itself, and typically moves a centre by 0.1 eV, or by 0.3 for an early metal's d and 0.7 for a metal's p."}, "notes": ["Our DFT code projects the states on free atoms' orbitals, made orthogonal by Löwdin's method, and our own script averages over energy, so counts and shares are approximate.", "A shell's centre is the mean energy of the middle 80% of its filled states, over all its element's atoms, and its marks are the means around their 10% and 90% points. Its count includes its share of the bonds, so a formally empty shell has one too.", "Energies are from the valence-band top, and states are counted down to −12 eV, or −17 for La 5d, S 3p and Br 4p. A shell may have gaps between its marks, so its centre is a mean and needn't be a level. Weight in a distant band can pull a mark far out, and the centre too.", "The shares of the highest filled and the lowest empty state are means over any states that are degenerate with them. Those within 0.3 eV can differ, since a flatter band nearby can outweigh that state.", "The rest of the states lies in shells that aren't named, such as most elements' outer s, or in no orbital, as between the atoms. Most metals' empty p shells aren't projected on, so their neighbours' counts and shares take in part of that weight.", "The d shell of La is wide enough to take in part of the neighbours' states, so its weight in the filled states can be too high.", "The f shell of La is empty in the free atom, so its count is mixed in from other states, and its weight in the filled states depends much on the projection.", "r²SCAN puts the empty f levels of La too low, so their share of the lowest empty states can be too high.", "These states are calculated without spin–orbit coupling, which would split Br 4p.", "The remaining notes are on the crystal's structure and ground state.", "The gap in r²SCAN+rVV10 is typically 20 to 30% too narrow, by our tests."], "values": {"filled_shells": {"La 5d": {"electrons_per_atom": 1.7, "centre_eV": null, "lower_mark_eV": null, "upper_mark_eV": -0.9}, "La 4f": {"electrons_per_atom": 0.2, "centre_eV": -1.24, "lower_mark_eV": -3.7, "upper_mark_eV": -0.3}, "S 3p": {"electrons_per_atom": 4.7, "centre_eV": -1.38, "lower_mark_eV": -2.8, "upper_mark_eV": -0.4}, "Br 4p": {"electrons_per_atom": 5.4, "centre_eV": -2.26, "lower_mark_eV": -3.2, "upper_mark_eV": -1.1}}, "shares_within_0.3_eV_of_the_valence_band_top_percent": {"S 3p": 80, "La 5d": 7, "Br 4p": 6, "La 4f": 5, "the rest": 3}, "shares_within_0.3_eV_of_the_conduction_band_bottom_percent": {"La 5d": 56, "La 4f": 35, "S 3p": 2, "Br 4p": 1, "the rest": 6}, "shares_of_the_highest_filled_state_percent": {"S 3p": 79, "La 5d": 7, "Br 4p": 6, "La 4f": 5, "the rest": 2}, "shares_of_the_lowest_empty_state_percent": {"La 5d": 65, "La 4f": 27, "Br 4p": 1, "S 3p": 1, "the rest": 6}}, "structure": {"cell": {"a": 7.112, "b": 7.191, "c": 6.985, "beta": 98.98}, "sites": [["La", "4e", 0.185, 0.0334, 0.2876], ["S", "4e", 0.0498, 0.7418, 0.5074], ["Br", "4e", 0.4099, 0.1067, 0.7215]], "relaxed_in": "r²SCAN+rVV10", "starting_structure": "a calculated one from the Open Quantum Materials Database"}, "ground_state": {"method": "r²SCAN+rVV10", "program": "our DFT code", "energy_above_hull_meV_per_atom": 0, "magnetic_order": "none"}, "notes_on_the_results": {"notes": ["Part of La 5d lies far down, among the s bands, which pull its lower mark down to −11.8 eV, and can pull its centre too, which comes out at −3.05 eV, so neither is given as a value."]}, "run_times": {"this_property": ["Our DFT code, r²SCAN+rVV10 single point with density of states (12 atoms, 4×4×4 k-mesh, 8×8×8 k-mesh for the density of states): 52 s on 16 vCPUs (Intel Xeon)."]}}